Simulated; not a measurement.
{"formula": "TiMnRh2", "space_group": "P4/mmm", "property": "relaxed structure and formation energy", "method": {"name": "r²SCAN", "program": "dft", "known_error": "On magnetic metals in our tests, it missed measured formation enthalpies by 0.08 eV per atom and volumes by 2% on average. Its competing phases and elements may have used any of our builds. Put on one zero, their energies agreed within 0.13 meV per atom in nine of ten, but about one magnetic run in fifty ended in another state."}, "notes": ["A learned potential took the relaxation's first steps, and DFT finished it. No distortion of lower symmetry was looked for, except any that an order of spins or orbitals brings, so the crystal may be unstable against one.", "The hull is built from a list of measured and predicted phases of these elements, in the same method. Most of those were relaxed by a learned potential and then loosely by DFT, which in a few left the potential's cell as it was.", "In our tests the cohesive energies of 22 transition metals missed by 0.4 eV per atom on average, and a compound carries its elements' errors in proportion.", "The states at the Fermi level are averaged over about 0.1 eV.", "The formation energy is relative to ω-Ti (lower in r²SCAN than its usual form), antiferromagnetic δ-Mn (lower in r²SCAN than its usual form) and fcc Rh.", "r²SCAN can give a metal moments that are too large, or that the real one lacks, and can choose the wrong order."], "values": {"formation_energy_eV_per_atom": -0.736, "energy_above_hull_meV_per_atom": 20, "cohesive_energy_eV_per_atom": 5.44, "band_gap_eV": 0.0, "states_at_fermi_level_per_eV_per_atom": 0.24, "unenhanced_sommerfeld_coefficient_mJ_per_K2_per_mol_of_atoms": 0.56, "density_g_per_cm3": 8.94, "volume_Å3_per_atom": 14.33, "magnetic_order": "ferromagnetic", "kind_of_order_is_decided_in_this_method": true, "net_moment_μB_per_formula_unit": 4.86, "dimensions_of_bonding": 3, "is_polar": false, "nearest_neighbours_Å": {"Mn–Rh": 2.65, "Ti–Rh": 2.65}, "neighbours": {"Ti": "8 Rh at 2.65 Å, 4 Mn at 3.01 Å and 2 Ti at 3.17 Å", "Mn": "8 Rh at 2.65 Å and 4 Ti at 3.01 Å", "Rh": "4 Ti at 2.65 Å, 4 Mn at 2.65 Å and 4 Rh at 3.01 Å"}, "shortest_distances_of_other_pairs_Å": {"Mn–Mn": 3.17}, "lowest_mixture_of_other_formulas": [{"formula": "TiMn2Rh3", "space_group": "Cmmm", "share_of_atoms": 0.714, "formation_energy_eV_per_atom": -0.679, "structure_is_by_analogy": true}, {"formula": "Ti9Rh11", "space_group": "I4/m", "share_of_atoms": 0.238, "formation_energy_eV_per_atom": -0.842, "structure_is_from": "our own calculations"}, {"formula": "Ti2MnRh", "space_group": "P4/mmm", "share_of_atoms": 0.048, "formation_energy_eV_per_atom": -0.583, "structure_is_from": "OQMD"}], "energy_above_that_mixture_meV_per_atom": -23}, "structure": {"cell": {"a": 4.251, "c": 3.172}, "sites": [["Ti", "1a", 0, 0, 0], ["Mn", "1c", 0.5, 0.5, 0], ["Rh", "2e", 0, 0.5, 0.5]], "relaxed_in": "r²SCAN", "before_relaxation": {"source": "a calculated one from the Open Quantum Materials Database", "space_group": "P4/mmm", "cell": {"a": 4.187, "c": 3.287}, "sites": [["Ti", "1a", 0, 0, 0], ["Mn", "1c", 0.5, 0.5, 0], ["Rh", "2e", 0, 0.5, 0.5]]}}, "notes_on_the_results": {"notes": ["The crystal lies 20 meV per atom above another structure of this formula, one from the Materials Project in space group Fm-3m. That structure has a formation energy of −0.756 eV per atom and 14.3 Å³ per atom, and is listed with 4 atoms in its primitive cell. On its own mesh of k-points, that structure's gap is zero in r²SCAN.", "Its electrons could fill whole bands, but these overlap the next by at least 1.62 eV."]}, "run_times": {"relaxation_and_ground_state": ["The learned potential PET-OMat, first guess at the structure, which DFT may not use (4 atoms): 5 s on 4 vCPUs (AMD EPYC).", "r²SCAN single point, 13 runs (spin-polarised): from 7 s (4 atoms, 144 k-points) to 33 s (16 atoms, 196 k-points, light settings) on 4 vCPUs (Intel Xeon), summing to 3.3 min.", "r²SCAN single point, 3 runs (spin-polarised): from 13 s (16 atoms, 256 k-points, light settings) to 24 s (8 atoms, 780 k-points) on 16 vCPUs (Intel Xeon), summing to 61 s.", "r²SCAN relaxation (4 atoms, 686 k-points, spin-polarised, 6 steps): 18 s on 4 vCPUs (Intel Xeon).", "r²SCAN relaxation, 3 runs (spin-polarised): from 11 s (8 atoms, 350 k-points, 6 steps) to 42 s (8 atoms, 324 k-points, 9 steps) on 16 vCPUs (Intel Xeon), summing to 79 s.", "r²SCAN single point with band energies (4 atoms, 3,630 k-points, bands at 333 k-points, spin-polarised): 13 s on 16 vCPUs (Intel Xeon).", "Together these used 55 vCPU-minutes."]}}